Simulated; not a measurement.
{"formula": "Ba4Bi6Se13", "space_group": "P2_1/m", "property": "relaxed structure and formation energy", "method": {"name": "r²SCAN+rVV10", "program": "dft"}, "notes": ["A learned potential took the relaxation's first steps, and DFT finished it. No distortion of lower symmetry was looked for, except any that an order of spins or orbitals brings, so the crystal may be unstable against one.", "The values with spin–orbit coupling rest on a further run, with no atom moved. All the others leave it out. In our tests on four compounds of Pb, formation energies lay 0.12 eV per atom below measured enthalpies on average without the coupling, and 0.03 below with it.", "The hull is built from a list of measured and predicted phases of these elements, in the same method. Most of those were relaxed by a learned potential and then loosely by DFT, which in a few left the potential's cell as it was.", "Without spin–orbit coupling, which lowers free atoms of Tl, Pb, Bi and Po, the cohesive energy is too high.", "A label such as Ba1 counts that element's sites, in the structure's order.", "The formation energy is relative to bcc Ba, rhombohedral Bi and trigonal Se.", "Our list of phases has no other structure of this formula, so none was compared.", "Its band edges weren't searched for again with spin–orbit coupling, so its gap with that may be too wide. Its two gaps alone don't show whether spin–orbit coupling has inverted the bands.", "Without spin–orbit coupling, the gap in r²SCAN+rVV10 of a compound of Pb, Bi or Po can be far wider than the real one, as it is in PbTe and Bi₂Te₃.", "With spin–orbit coupling a gap in r²SCAN+rVV10 is usually too narrow, unless the bands are inverted, so it needn't be nearer the real one than the gap without."], "caution": "Some of these results are doubtful; see the notes after them.", "structure": {"cell": {"a": 17.429, "b": 4.292, "c": 18.912, "beta": 91.07}, "sites": [["Ba", "2e", 0.0145, 0.25, 0.2563], ["Ba", "2e", 0.2744, 0.25, 0.3209], ["Ba", "2e", 0.4828, 0.25, 0.1541], ["Ba", "2e", 0.7443, 0.25, 0.2354], ["Bi", "2e", 0.0824, 0.25, 0.9241], ["Bi", "2e", 0.1061, 0.25, 0.5142], ["Bi", "2e", 0.3275, 0.25, 0.974], ["Bi", "2e", 0.5081, 0.25, 0.6156], ["Bi", "2e", 0.6893, 0.25, 0.4582], ["Bi", "2e", 0.8258, 0.25, 0.8848], ["Se", "2e", 0.0397, 0.25, 0.0871], ["Se", "2e", 0.1155, 0.25, 0.7827], ["Se", "2e", 0.2335, 0.25, 0.6199], ["Se", "2e", 0.2789, 0.25, 0.1317], ["Se", "2e", 0.3758, 0.25, 0.8354], ["Se", "2e", 0.3962, 0.25, 0.4654], ["Se", "2e", 0.5739, 0.25, 0.9878], ["Se", "2e", 0.5804, 0.25, 0.3309], ["Se", "2e", 0.5989, 0.25, 0.734], ["Se", "2e", 0.8034, 0.25, 0.0543], ["Se", "2e", 0.8082, 0.25, 0.5628], ["Se", "2e", 0.8502, 0.25, 0.7429], ["Se", "2e", 0.9728, 0.25, 0.4166]], "relaxed_in": "r²SCAN+rVV10", "before_relaxation": {"source": "a guess, made by putting other elements into another crystal's structure, and relaxing or resizing it with learned potentials", "space_group": "P2_1/m", "cell": {"a": 17.528, "b": 4.343, "c": 19.025, "beta": 90.67}, "sites": [["Ba", "2e", 0.0119, 0.25, 0.2554], ["Ba", "2e", 0.2731, 0.25, 0.3197], ["Ba", "2e", 0.4836, 0.25, 0.1539], ["Ba", "2e", 0.7441, 0.25, 0.2356], ["Bi", "2e", 0.0821, 0.25, 0.9256], ["Bi", "2e", 0.1061, 0.25, 0.5147], ["Bi", "2e", 0.3269, 0.25, 0.9738], ["Bi", "2e", 0.5085, 0.25, 0.6164], ["Bi", "2e", 0.6902, 0.25, 0.4592], ["Bi", "2e", 0.8266, 0.25, 0.8836], ["Se", "2e", 0.0399, 0.25, 0.0865], ["Se", "2e", 0.1165, 0.25, 0.7844], ["Se", "2e", 0.2318, 0.25, 0.6195], ["Se", "2e", 0.277, 0.25, 0.1326], ["Se", "2e", 0.3745, 0.25, 0.8358], ["Se", "2e", 0.395, 0.25, 0.4659], ["Se", "2e", 0.5759, 0.25, 0.9889], ["Se", "2e", 0.5795, 0.25, 0.331], ["Se", "2e", 0.5989, 0.25, 0.7337], ["Se", "2e", 0.8049, 0.25, 0.0532], ["Se", "2e", 0.8072, 0.25, 0.5626], ["Se", "2e", 0.8532, 0.25, 0.7424], ["Se", "2e", 0.9722, 0.25, 0.4176]]}}, "values": {"formation_energy_eV_per_atom": -1.158, "energy_above_hull_meV_per_atom": 0, "cohesive_energy_eV_per_atom": 3.74, "band_gap_eV": 0.7, "gap_is_direct": true, "least_direct_gap_eV": 0.7, "density_g_per_cm3": 6.64, "volume_Å3_per_atom": 30.75, "magnetic_order": "none", "formation_energy_with_spin_orbit_eV_per_atom": -1.088, "band_gap_with_spin_orbit_eV": 0.35, "least_direct_gap_with_spin_orbit_eV": 0.35, "dimensions_of_bonding": 3, "is_polar": false, "nearest_neighbours_Å": {"Bi–Se": 2.72, "Ba–Se": 3.13}, "neighbours": {"Ba1": "6 Se at 3.13 to 3.24 Å [BaSe₆ octahedron, angles 83 to 100°]", "Ba2 and Ba4": "8 Se at 3.26 to 3.59 Å", "Ba3": "9 Se at 3.27 to 3.72 Å", "Bi1, Bi3 and Bi5": "6 Se at 2.75 to 3.18 Å [BiSe₆ octahedron, uneven bonds, angles 84 to 98°]", "Bi2": "6 Se at 2.88 to 3.01 Å [BiSe₆ octahedron, angles 85 to 96°]", "Bi4": "6 Se at 2.72 to 3.42 Å", "Bi6": "6 Se (3 at 2.72 to 2.83 and 3 at 3.22 to 3.24 Å)", "Se1 and Se6": "5 Bi at 3.00 to 3.42 Å and 1 Ba at 3.24 to 3.43 Å", "Se2, Se5, Se9 and Se12": "1 Bi at 2.72 to 2.77 Å and 4 Ba at 3.19 to 3.35 Å", "Se3, Se4 and Se11": "3 Bi at 2.83 to 3.12 Å and 2 Ba at 3.41 to 3.58 Å", "Se7": "2 Bi at 2.83 Å (98° apart) and 3 Ba (1 at 3.55 and 2 at 3.56 Å)", "Se8": "3 Bi (2 at 2.84 and 1 at 3.04 Å) and 2 Ba at 3.41 and 3.72 Å", "Se10": "5 Bi (2 at 2.95, 2 at 3.17 and 1 at 3.24 Å) and 1 Ba at 3.59 Å", "Se13": "3 Bi (2 at 2.88 and 1 at 2.94 Å) and 1 Ba at 3.13 Å"}, "lowest_mixture_of_other_formulas": [{"formula": "BaBi2Se4", "space_group": "P-6", "share_of_atoms": 0.913, "formation_energy_eV_per_atom": -1.04, "structure_is_by_analogy": true}, {"formula": "BaSe", "space_group": "Fm-3m", "share_of_atoms": 0.087, "formation_energy_eV_per_atom": -2.395, "structure_is_from": "the Materials Project"}], "energy_above_that_mixture_meV_per_atom": 0}, "notes_on_the_results": {"notes": ["With a gap as narrow as this crystal's, r²SCAN+rVV10 can put the wrong valley lowest, as it does in Ge.", "Through its 6 to 9 Se, each Ba shares faces with 0 to 4 Ba and 0 to 1 Bi, edges with 1 to 4 Ba and 4 to 7 Bi, and corners with 4 Ba and 4 to 7 Bi. Through its 6 Se, each Bi shares a face with 0 to 1 Ba, edges with 1 to 4 Ba and 5 to 8 Bi, and corners with 1 to 7 Ba and 0 to 4 Bi (Bi–Se–Bi 174 to 177°).", "The relaxed crystal is itself among the listed phases, one built by analogy with a form of Sr₄Bi₆Se₁₃.", "No moments survive from a start with parallel spins.", "The band gap is direct, at the zone-boundary point k = (0.5, 0, 0). The conduction bands are as low at the zone-boundary point k = (0.5, 0, −0.5), to within 0.01 eV. Here k is in the reciprocal axes of the conventional cell."], "on_the_method": {"known_error": "On compounds with a large volume per atom in our tests, it missed measured formation enthalpies by 0.06 eV per atom and volumes by 1.7% on average. Its competing phases and elements may have used any of our builds. Put on one zero, their energies agreed within 0.13 meV per atom in nine of ten, but about one magnetic run in fifty ended in another state."}}, "run_times": {"relaxation_and_ground_state": ["The learned potential PET-MAD, first guess at the structure, which DFT may not use (46 atoms): 18 s on 4 vCPUs (AMD EPYC).", "r²SCAN+rVV10 single point, 3 runs (46 atoms): from 16 s (8 k-points) to 37 s (8 k-points, spin-polarised) on 16 vCPUs, summing to 71 s.", "r²SCAN+rVV10 relaxation (46 atoms, 8 k-points, 6 steps): 17 s on 16 vCPUs (AMD EPYC).", "r²SCAN+rVV10 single point with band energies, 2 runs (46 atoms, 16 k-points): 34 s (bands at 22 k-points) and 4.8 min (bands at 46 k-points) on 16 vCPUs.", "r²SCAN+rVV10+SOC single point with band energies (46 atoms, 8 k-points, bands at 12 k-points): 2.8 min on 16 vCPUs (Intel Xeon).", "Together these used 2.6 vCPU-hours."]}}